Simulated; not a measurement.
{"formula": "C10H5Ag2N3O4", "space_group": "Cc", "property": "orbital make-up of the electronic states", "method": {"name": "r²SCAN+rVV10, with Löwdin's projections of the states", "program": "our DFT code", "known_error": "In our tests on 61 crystals, our DFT code and VASP agreed within 0.05 eV on a centre and 1 point on a share nine times in ten, but another choice of orbitals often changes a share by 10 to 60% of itself, and typically moves a centre by 0.1 eV, or by 0.3 for an early metal's d and 0.7 for a metal's p."}, "notes": ["Our DFT code projects the states on free atoms' orbitals, made orthogonal by Löwdin's method, and our own script averages over energy, so counts and shares are approximate.", "A shell's centre is the mean energy of the middle 80% of its filled states, over all its element's atoms, and its marks are the means around their 10% and 90% points. Its count includes its share of the bonds, so a formally empty shell has one too.", "Energies are from the valence-band top, and states are counted down to −12 eV. A shell may have gaps between its marks, so its centre is a mean and needn't be a level. Weight in a distant band can pull a mark far out, and the centre too.", "The shares of the highest filled and the lowest empty state are means over any states that are degenerate with them. Those within 0.3 eV can differ, since a flatter band nearby can outweigh that state.", "The rest of the states lies in shells that aren't named, such as most elements' outer s, or in no orbital, as between the atoms. Most metals' empty p shells aren't projected on, so their neighbours' counts and shares take in part of that weight.", "The remaining notes are on the crystal's structure and ground state.", "r²SCAN+rVV10 puts Cu's and Ag's filled d levels too high, so such a compound's gap is typically 0.6 to 1.1 eV too narrow, and can close."], "caution": "Some of these results are doubtful; see the notes after them.", "structure": {"cell": {"a": 5.039, "b": 19.83, "c": 10.337, "beta": 98.32}, "sites": [["Ag", "4a", 0, 0.0883, 0], ["Ag", "4a", 0.128, 0.275, 0.6564], ["C", "4a", 0.0466, 0.4564, 0.2461], ["C", "4a", 0.0533, 0.3338, 0.3019], ["C", "4a", 0.0624, 0.056, 0.5939], ["C", "4a", 0.1127, 0.248, 0.9904], ["C", "4a", 0.1331, 0.1554, 0.3214], ["C", "4a", 0.16, 0.2292, 0.3374], ["C", "4a", 0.1694, 0.1113, 0.6637], ["C", "4a", 0.3569, 0.2698, 0.4088], ["C", "4a", 0.421, 0.1067, 0.7401], ["C", "4a", 0.4247, 0.0098, 0.1749], ["O", "4a", 0.1791, 0.309, 1.0032], ["O", "4a", 0.2535, 0.1992, 0.0421], ["O", "4a", 0.3329, 0.1179, 0.3755], ["O", "4a", 0.4324, 0.3699, 0.7578], ["N", "4a", 0.1865, 0.004, 0.0982], ["N", "4a", 0.2846, 0.3354, 0.3854], ["N", "4a", 0.4715, 0.2297, 0.7722], ["H", "4a", 0.0216, 0.4413, 0.6785], ["H", "4a", 0.0557, 0.1578, 0.6539], ["H", "4a", 0.2426, 0.4642, 0.303], ["H", "4a", 0.372, 0.4401, 0.0306], ["H", "4a", 0.4823, 0.1472, 0.4282]], "relaxed_in": "r²SCAN+rVV10", "starting_structure": "a measured one from the Crystallography Open Database"}, "values": {"filled_shells": {"Ag 4d": {"electrons_per_atom": 9.8, "centre_eV": -2.28, "lower_mark_eV": -4.0, "upper_mark_eV": -1.0}, "C 2p": {"electrons_per_atom": 2.3, "centre_eV": -5.68, "lower_mark_eV": -9.7, "upper_mark_eV": -1.6}, "O 2p": {"electrons_per_atom": 4.7, "centre_eV": -4.28, "lower_mark_eV": -8.5, "upper_mark_eV": -1.5}, "N 2p": {"electrons_per_atom": 3.5, "centre_eV": -5.0, "lower_mark_eV": -9.3, "upper_mark_eV": -1.5}, "H 1s": {"electrons_per_atom": 0.6, "centre_eV": -6.89, "lower_mark_eV": -10.7, "upper_mark_eV": -4.0}}, "shares_within_0.3_eV_of_the_valence_band_top_percent": {"Ag 4d": 41, "O 2p": 18, "N 2p": 14, "C 2p": 13, "the rest": 14}, "shares_within_0.3_eV_of_the_conduction_band_bottom_percent": {"C 2p": 58, "N 2p": 31, "O 2p": 5, "Ag 4d": 1, "the rest": 5}, "shares_of_the_highest_filled_state_percent": {"Ag 4d": 39, "O 2p": 18, "C 2p": 17, "N 2p": 14, "the rest": 12}, "shares_of_the_lowest_empty_state_percent": {"C 2p": 58, "N 2p": 32, "O 2p": 4, "the rest": 6}}, "ground_state": {"method": "r²SCAN+rVV10", "program": "our DFT code", "energy_above_hull_meV_per_atom": 222, "magnetic_order": "none"}, "notes_on_the_results": {"notes": ["What a shell has below the lowest energy that is counted, as in the 2s bands of N, O and F, is left out, so its count can be short. That limit may run through a band here, so the marks and centres of H 1s may depend on it.", "The remaining notes are on the crystal's structure and ground state.", "Its volume ends 6% smaller than in the measured structure from which it began."]}, "run_times": {"this_property": ["Our DFT code, r²SCAN+rVV10 single point with density of states (48 atoms, 75 k-points, 864-point k-mesh for the density of states): 5.7 min on 16 vCPUs (AMD EPYC)."]}}